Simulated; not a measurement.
{"formula": "LaGaF6", "space_group": "R-3m", "property": "relaxed structure and formation energy", "method": {"name": "r²SCAN", "program": "dft", "known_error": "On oxides and halides in our tests, it missed measured formation enthalpies by 0.07 eV per atom and volumes by 1% on average. Its competing phases and elements may have used any of our builds. Put on one zero, their energies agreed within 0.13 meV per atom in nine of ten, but about one magnetic run in fifty ended in another state."}, "notes": ["A learned potential took the relaxation's first steps, and DFT finished it. No distortion of lower symmetry was looked for, except any that an order of spins or orbitals brings, so the crystal may be unstable against one.", "The hull is built from a list of measured and predicted phases of these elements, in the same method. Most of those were relaxed by a learned potential and then loosely by DFT, which in a few left the potential's cell as it was.", "The formation energy is relative to double hcp La, α-Ga and F₂ molecules.", "Our list of phases has no other structure of this formula, so none was compared.", "The gap of a halide in r²SCAN is typically 25 to 35% too narrow, by our tests."], "values": {"formation_energy_eV_per_atom": -3.656, "energy_above_hull_meV_per_atom": 49, "cohesive_energy_eV_per_atom": 5.16, "band_gap_eV": 5.79, "gap_is_direct": false, "least_direct_gap_eV": 5.83, "density_g_per_cm3": 5.55, "volume_Å3_per_atom": 12.07, "magnetic_order": "none", "dimensions_of_bonding": 3, "is_polar": false, "nearest_neighbours_Å": {"Ga–F": 1.88, "La–F": 2.58}, "neighbours": {"La": "12 F (6 at 2.58 and 6 at 2.68 Å)", "Ga": "6 F at 1.88 Å [GaF₆ octahedron, angles 85 to 95°]", "F": "1 Ga at 1.88 Å and 2 La at 2.58 and 2.68 Å"}, "shortest_distances_of_other_pairs_Å": {"La–Ga": 3.42}, "lowest_mixture_of_other_formulas": [{"formula": "GaF3", "space_group": "R-3c", "share_of_atoms": 0.5, "formation_energy_eV_per_atom": -2.903, "structure_is_from": "the Materials Project"}, {"formula": "LaF3", "space_group": "P-3c1", "share_of_atoms": 0.5, "formation_energy_eV_per_atom": -4.508, "structure_is_from": "the Materials Project"}], "energy_above_that_mixture_meV_per_atom": 49}, "structure": {"cell": {"a": 6.996, "c": 6.836}, "sites": [["La", "3a", 0, 0, 0], ["Ga", "3b", 0, 0, 0.5], ["F", "18h", 0.1207, 0.8793, 0.6723]], "relaxed_in": "r²SCAN", "before_relaxation": {"source": "a calculated one from the Alexandria database", "space_group": "R-3m", "cell": {"a": 7.069, "c": 6.921}, "sites": [["La", "3a", 0, 0, 0], ["Ga", "3b", 0, 0, 0.5], ["F", "18h", 0.1209, 0.8791, 0.6737]]}}, "notes_on_the_results": {"notes": ["Through its 12 F, La shares faces with 2 Ga, edges with 6 La, and corners with 6 Ga. Through its 6 F, Ga shares faces with 2 La, and corners with 6 La.", "No moments survive from a start with parallel spins.", "The band gap is indirect, from Γ to the zone-boundary point k = (0, 1, 0.5). The least direct gap lies at Γ. Here k is in the reciprocal axes of the conventional cell."]}, "run_times": {"relaxation_and_ground_state": ["The learned potential PET-MAD, first guess at the structure, which DFT may not use (8 atoms): 14 s on 4 vCPUs (Intel Xeon).", "r²SCAN single point, 2 runs (8 atoms): 7 s (432 k-points) and 8 s (100 k-points, spin-polarised) on 4 vCPUs (AMD EPYC).", "r²SCAN relaxation (8 atoms, 100 k-points, 7 steps): 7 s on 4 vCPUs (AMD EPYC).", "r²SCAN single point with band energies, 2 runs (8 atoms, 100 k-points): 5 s (bands at 13 k-points) and 8 s (bands at 82 k-points) on 4 vCPUs (AMD EPYC).", "Together these used 3.3 vCPU-minutes."]}}